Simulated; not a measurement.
{"formula": "Pt3Ag2", "space_group": "P-3m1", "property": "electric field gradients and quadrupole couplings", "method": {"name": "r²SCAN", "program": "dft", "known_error": "In our tests on 74 crystals, 83 quadrupole couplings of various elements lay typically 10% from the measured ones, and within 25% four times in five, though small ones can be far off."}, "notes": ["Spin–orbit coupling is left out, which can move the gradients at and beside Pt. In our tests it moved some heavy elements' by next to nothing, and Bi's in Bi₂Se₃ by over half."], "caution": "Some of these results are doubtful; see the notes after them.", "structure": {"cell": {"a": 2.766, "c": 12}, "sites": [["Pt", "1a", 0, 0, 0], ["Pt", "2d", "1/3", "2/3", 0.3996], ["Ag", "2d", "1/3", "2/3", 0.7998]], "relaxed_in": "r²SCAN", "starting_structure": "a calculated one from the Alexandria database"}, "values": {"sites": null}, "ground_state": {"method": "r²SCAN", "program": "dft", "energy_above_hull_meV_per_atom": 29, "magnetic_order": "none"}, "notes_on_the_results": {"notes": ["The gradients are for atoms at rest. Vzz is the tensor's principal value of largest size, in 10²¹ V/m², and η its asymmetry. A site's number counts its element's sites in the structure's order. None is given as a value, since a gradient at Pt didn't settle.", "The gradient at Pt1 didn't settle, since its Vzz of about +0.08 changes by 0.07 on a coarser mesh of k-points.", "At Pt2, Vzz = −8.45 along c and η = 0.", "By Löwdin's projections, Pt2's d orbitals hold 9.03 electrons, and dxy + dx²−y² − (dxz + dyz)/2 − dz² is −0.29, with z along the axis of Vzz. These counts move charge from anions to cations, so they compare only between sites with like neighbours, and to about 0.03 electron. A positive imbalance makes Vzz more positive, but uneven p orbitals, which aren't counted, often outweigh it.", "Vzz at other sites: Ag −4.44.", "At another element's site that isn't called unsure, a coarser mesh of k-points may change the gradient by up to a quarter, or by 0.04 × 10²¹ V/m² where it is small.", "The remaining notes are on the crystal's structure and ground state.", "Another structure of this formula, one from Alexandria in space group R-3m, lies 7 meV per atom below the crystal."]}, "run_times": {"this_property": ["r²SCAN single point with electric field gradients (5 atoms, 5,887 k-points, 800 eV cutoff): 31 s on 16 vCPUs (Intel Xeon).", "r²SCAN single point with electric field gradients (5 atoms, 3,042 k-points, 800 eV cutoff): 45 s on 4 vCPUs (Intel Xeon).", "r²SCAN single point (5 atoms, 1,296 k-points): 14 s on 4 vCPUs (Intel Xeon).", "Together these used 12 vCPU-minutes."]}}